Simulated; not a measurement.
{"material": "amorphous SiO₂/largely crystalline HfO₂ with an oxide layer of 50% Al and 50% Ta, at 10.9×10¹⁴ cations/cm²", "family": "thinner and thicker dipole layers between amorphous silica and largely crystalline hafnia", "design": {"dopant": "Ta", "codopant": "Al", "share": 50, "cations": 12}, "added_cations_1e14_per_cm2": {"Al": 5.44, "Ta": 5.44}, "method": "Learned potentials made this structure. NEP89 quenched the two films, and PET-MAD relaxed them, and then, with every mass set to 25 u, melted the middle of the stack at 5000 K, held it at 3200 K for 4.5 ps, cooled it to 1400 K in 9 ps and then to 100 K, and relaxed it. r²SCAN at 500 eV (PAW, Γ point, dipole correction) then relaxed it for up to 12 steps, towards 0.12 eV/Å. Atoms tagged 0 stayed where the potentials put them, and those tagged 2 moved as one body. The undoped stacks' and crystalline oxides' values were calculated beforehand in the DFT code, with the same PAW files. A threshold shift is the vacuum step of a blank, which is the same stack with a layer of HfO₂, less this stack's. The blank's layer has as many cations as this one. What HSE06 adds to the blank is taken from a blank with eight. No cell was tested for whether bonds still join the silica to the hafnia.", "check_against_measurements": "At this dose the method failed its check. With La, Al and Y, mean shifts from the blank were 0.37 V off, where predicting no shift gives 0.29, though the three came out in the measured order. From the stack with no layer, which wasn't the check's zero, they were 0.20 V off. The measured values were interpolated or scaled from other doses, and the other elements and quantities are unchecked at this one. Measured with Al alone, in other stacks: +40 mV for each 10¹⁴/cm² (Suarez-Segovia et al., IEEE Electron Device Letters), and +0.12 V for 0.56 nm of its oxide (Zheng et al., IEEE Transactions on Electron Devices, 2022). Measured with Ta alone, in other stacks: about +0.1 V from a cap of unknown dose (Sato et al., VLSI Symposium 2008).", "limits": "There is no silicon channel, gate metal or fixed charge, and the layer was put at the interface by hand. The potentials have no explicit long-range electrostatics. PET-MAD's energies favour large dipoles more than r²SCAN's do, so it probably exaggerates differences between layers. The slab's free faces can set its gap. The melt's height is fixed by an assumed volume for each oxide, which the added thickness mostly repeats.", "note": "This is one small glass. Its step scatters from glass to glass by 0.6 to 1.2 V, depending on the layer, so only the mean of many is a prediction. A state's shares are as the DFT code divides it among the atoms, and another division would give other shares.", "zero_of_the_shifts": "The blank only adds HfO₂ to HfO₂, which should shift nothing, yet its vacuum step lies 0.41 ± 0.05 V from that of the stack with no layer, for an unknown cause. So the zero of these shifts is unsure by about that much, and those from the blank were mostly more negative than the measured ones.", "threshold_shift_of_all_cells_V": {"mean": 0.024, "standard_error": 0.073, "cells": 128, "mean_from_the_stack_with_no_layer": 0.434}, "r2SCAN": {"vacuum_step_hafnia_less_silica_eV": -0.981, "slab_gap_eV": 3.685, "highest_filled_state_shares": {"O": 0.96, "Si": 0.0, "Hf": 0.04, "Al": 0.0, "Ta": 0.0}, "lowest_empty_state_shares": {"O": 0.32, "Si": 0.0, "Hf": 0.02, "Al": 0.01, "Ta": 0.65}, "threshold_shift_V": -0.676, "largest_force_left_eV_per_angstrom": 0.491, "dopants": {"Al": {"effective_coordination_number": 3.86, "oxygen_bond_angstrom": 1.77, "share_of_its_oxygens_on_Si": 0.11, "share_of_its_oxygens_on_Hf": 0.47}, "Ta": {"effective_coordination_number": 5.16, "oxygen_bond_angstrom": 1.952, "share_of_its_oxygens_on_Si": 0.08, "share_of_its_oxygens_on_Hf": 0.44}}, "Si_O_Si_bridges": 46, "oxygens_on_one_Si": 4, "O_O_bonds": 0}, "structure_from_the_learned_potentials": {"cell_angstrom": [10.5, 10.5, 30.0], "elements": "O O O O O O O O Si O Si O O O Si O Si O O Si O Si O O Si Si Si O O O Si O O O Si O Si O O O Si O O O O O O O O Si Si Si Si O Si O O O O Si O O Si O Si O Si O O O Si Si Hf O O Hf Hf O O O O Hf O O O O O Hf O Hf O O O O Hf O O Hf O Hf O Hf O O O O O O Hf O O O O Hf Hf Hf O Hf O O Hf O O O Hf O Hf O O O Hf Hf O O Hf O Hf O O O Hf O Hf O Al Ta Ta O O Ta Al O Ta Al O O O Ta O O O O O O O O O O Al O Al O Ta O Al O O O O O", "tags": "001010101101101100101000000111100101010101101000101000101111001110101011212122221212212111121121211212122211222212112122112122122122112111121211111111111111111111111111111111111111", "positions_angstrom": [[5.346, 7.885, 5.344], [6.791, 5.822, 5.745], [7.682, 2.17, 10.162], [0.037, 2.566, 6.56], [4.981, 8.226, 12.36], [3.437, 4.273, 7.979], [8.361, 4.595, 11.792], [1.665, 0.792, 5.592], [3.729, 8.365, 11.404], [9.895, 1.457, 9.045], [1.586, 2.216, 6.354], [7.146, 4.71, 9.595], [0.621, 8.724, 10.988], [2.336, 8.826, 7.09], [8.34, 0.96, 9.199], [1.524, 3.193, 9.66], [7.77, 0.373, 6.193], [4.191, 5.452, 5.721], [4.639, 2.012, 15.191], [1.474, 7.513, 7.567], [5.633, 0.969, 11.612], [8.383, 5.905, 6.014], [7.542, 0.557, 7.788], [5.347, 9.317, 7.541], [9.937, 8.491, 5.804], [5.214, 8.133, 8.655], [2.143, 9.734, 5.729], [10.211, 2.37, 11.486], [7.23, 9.306, 12.007], [4.083, 8.427, 9.787], [1.306, 10.068, 11.562], [5.153, 6.782, 7.74], [8.458, 3.424, 7.88], [3.687, 2.612, 12.569], [2.932, 2.97, 8.794], [2.844, 9.666, 11.934], [5.375, 6.476, 6.143], [8.513, 7.26, 10.933], [8.534, 5.994, 7.639], [2.689, 7.11, 11.49], [9.028, 3.075, 6.382], [8.187, 1.129, 12.764], [9.737, 5.081, 9.721], [8.937, 9.77, 5.894], [0.276, 6.218, 11.603], [9.098, 7.178, 5.268], [3.725, 9.862, 5.288], [1.899, 6.135, 6.787], [8.436, 9.999, 9.957], [8.52, 4.809, 8.75], [7.713, 8.654, 10.576], [2.922, 4.879, 6.548], [5.168, 9.394, 5.912], [10.449, 7.977, 7.259], [9.802, 1.463, 12.779], [0.84, 8.941, 5.025], [6.589, 8.168, 9.532], [1.463, 0.719, 10.444], [10.103, 2.293, 14.131], [0.516, 1.991, 10.112], [6.382, 10.398, 5.479], [2.355, 1.893, 7.741], [1.249, 7.235, 10.764], [4.068, 2.464, 9.884], [6.807, 0.289, 12.534], [8.192, 1.866, 5.685], [4.772, 2.353, 11.367], [2.261, 3.598, 5.756], [1.479, 7.104, 9.15], [8.988, 4.465, 5.53], [9.282, 5.815, 11.121], [7.326, 3.664, 10.834], [3.909, 2.337, 24.55], [1.479, 0.632, 21.327], [2.62, 4.09, 24.92], [5.524, 7.586, 19.69], [1.243, 4.089, 23.45], [0.121, 9.34, 23.153], [7.901, 5.833, 22.959], [7.895, 9.334, 22.958], [1.142, 2.388, 19.382], [3.905, 9.337, 24.55], [2.972, 6.775, 16.624], [5.374, 5.838, 23.152], [5.059, 7.588, 24.971], [4.211, 4.775, 14.793], [2.647, 9.338, 22.967], [5.626, 4.286, 19.394], [10.075, 2.562, 16.874], [10.229, 3.746, 18.8], [6.382, 2.315, 19.205], [7.865, 7.586, 24.911], [6.713, 0.446, 21.166], [1.847, 6.121, 19.262], [1.242, 7.59, 23.452], [9.817, 5.723, 19.359], [2.614, 0.588, 24.921], [3.043, 9.41, 20.891], [1.504, 7.463, 21.387], [3.911, 5.837, 24.548], [7.356, 1.904, 15.975], [6.494, 4.089, 23.445], [1.566, 9.309, 19.592], [10.306, 7.59, 24.975], [5.061, 4.088, 24.972], [2.617, 7.59, 24.923], [9.217, 3.741, 20.634], [1.616, 4.176, 21.372], [9.154, 9.337, 24.542], [2.651, 5.841, 22.966], [0.123, 2.34, 23.154], [5.37, 9.34, 23.155], [4.025, 3.79, 20.524], [9.156, 2.339, 24.543], [5.165, 0.586, 19.04], [0.261, 0.474, 19.653], [5.057, 0.589, 24.974], [2.599, 2.433, 20.867], [7.864, 0.59, 24.907], [10.304, 0.589, 24.971], [0.298, 7.552, 19.773], [3.962, 0.805, 20.715], [7.867, 4.091, 24.92], [6.708, 7.745, 21.319], [6.487, 0.59, 23.442], [7.898, 2.347, 22.959], [8.099, 9.299, 20.774], [0.126, 5.841, 23.158], [10.308, 4.087, 24.973], [9.269, 0.52, 21.027], [1.24, 0.589, 23.45], [9.155, 5.837, 24.545], [2.115, 2.271, 15.72], [5.702, 7.391, 17.391], [6.49, 7.589, 23.441], [4.028, 7.642, 21.186], [2.945, 5.826, 20.887], [6.001, 10.367, 16.985], [9.671, 9.274, 19.07], [2.649, 2.336, 22.968], [8.33, 5.637, 20.828], [5.371, 2.34, 23.154], [7.867, 2.151, 20.748], [6.767, 4.037, 21.24], [1.646, 6.134, 17.543], [0.408, 3.474, 15.377], [3.41, 3.153, 14.388], [5.018, 4.644, 17.403], [3.315, 10.013, 16.054], [7.099, 8.749, 16.923], [2.894, 8.404, 15.677], [6.038, 10.467, 13.976], [0.05, 9.193, 16.893], [5.987, 0.972, 15.551], [9.216, 7.557, 21.043], [0.973, 0.248, 17.46], [8.227, 4.077, 17.676], [4.824, 6.001, 16.181], [3.718, 1.421, 18.08], [0.532, 7.511, 17.655], [1.1, 8.693, 15.448], [8.984, 1.831, 18.91], [8.448, 7.156, 17.031], [4.382, 9.236, 19.277], [4.33, 7.728, 14.884], [5.906, 3.511, 11.574], [9.528, 4.9, 15.198], [6.841, 8.371, 15.134], [8.366, 2.254, 17.265], [8.808, 9.716, 16.484], [2.625, 0.893, 16.808], [1.716, 4.154, 14.199], [8.202, 5.466, 16.367], [7.013, 9.064, 19.017], [5.541, 8.617, 13.957], [0.881, 4.63, 17.132], [6.949, 5.884, 19.421], [6.636, 5.63, 15.433], [4.427, 5.937, 19.484], [0.299, 0.159, 12.722]]}, "structure_after_r2SCAN": {"cell_angstrom": [10.5, 10.5, 30.0], "elements": "O O O O O O O O Si O Si O O O Si O Si O O Si O Si O O Si Si Si O O O Si O O O Si O Si O O O Si O O O O O O O O Si Si Si Si O Si O O O O Si O O Si O Si O Si O O O Si Si Hf O O Hf Hf O O O O Hf O O O O O Hf O Hf O O O O Hf O O Hf O Hf O Hf O O O O O O Hf O O O O Hf Hf Hf O Hf O O Hf O O O Hf O Hf O O O Hf Hf O O Hf O Hf O O O Hf O Hf O Al Ta Ta O O Ta Al O Ta Al O O O Ta O O O O O O O O O O Al O Al O Ta O Al O O O O O", "tags": "001010101101101100101000000111100101010101101000101000101111001110101011212122221212212111121121211212122211222212112122112122122122112111121211111111111111111111111111111111111111", "positions_angstrom": [[5.346, 7.885, 5.344], [6.791, 5.822, 5.745], [7.726, 2.132, 10.124], [0.037, 2.566, 6.56], [5.01, 8.183, 12.247], [3.437, 4.273, 7.979], [8.388, 4.533, 11.776], [1.665, 0.792, 5.592], [3.726, 8.327, 11.353], [9.927, 1.414, 8.972], [1.586, 2.216, 6.354], [7.154, 4.686, 9.606], [0.619, 8.654, 10.966], [2.336, 8.826, 7.09], [8.378, 0.924, 9.172], [1.544, 3.154, 9.683], [7.77, 0.373, 6.193], [4.191, 5.452, 5.721], [4.777, 1.677, 15.179], [1.474, 7.513, 7.567], [5.721, 0.793, 11.477], [8.383, 5.905, 6.014], [7.542, 0.557, 7.788], [5.347, 9.317, 7.541], [9.937, 8.491, 5.804], [5.214, 8.133, 8.655], [2.143, 9.734, 5.729], [10.195, 2.276, 11.418], [7.341, 9.149, 11.936], [4.059, 8.421, 9.741], [1.31, 10.002, 11.52], [5.153, 6.782, 7.74], [8.458, 3.424, 7.88], [3.749, 2.276, 12.476], [2.932, 2.97, 8.794], [2.846, 9.615, 11.895], [5.375, 6.476, 6.143], [8.574, 7.168, 10.799], [8.534, 5.994, 7.639], [2.704, 7.061, 11.461], [9.028, 3.075, 6.382], [8.194, 1.005, 12.7], [9.768, 5.003, 9.697], [8.937, 9.77, 5.894], [0.302, 6.145, 11.6], [9.098, 7.178, 5.268], [3.725, 9.862, 5.288], [1.899, 6.135, 6.787], [8.49, 9.943, 9.89], [8.52, 4.809, 8.75], [7.786, 8.572, 10.482], [2.922, 4.879, 6.548], [5.168, 9.394, 5.912], [10.449, 7.977, 7.259], [9.794, 1.37, 12.712], [0.84, 8.941, 5.025], [6.605, 8.135, 9.489], [1.458, 0.639, 10.384], [10.134, 2.235, 14.018], [0.531, 1.927, 10.066], [6.382, 10.398, 5.479], [2.355, 1.893, 7.741], [1.257, 7.174, 10.752], [4.104, 2.398, 9.817], [6.857, 0.106, 12.448], [8.192, 1.866, 5.685], [4.847, 2.174, 11.265], [2.261, 3.598, 5.756], [1.476, 7.064, 9.136], [8.988, 4.465, 5.53], [9.322, 5.734, 11.098], [7.351, 3.606, 10.818], [4.23, 1.626, 24.241], [1.777, -0.092, 21.024], [2.941, 3.379, 24.611], [5.786, 6.989, 19.365], [1.565, 3.378, 23.141], [0.442, 8.628, 22.844], [8.222, 5.121, 22.65], [8.217, 8.623, 22.65], [1.38, 1.654, 19.142], [4.227, 8.626, 24.242], [3.253, 6.204, 16.408], [5.696, 5.127, 22.843], [5.381, 6.876, 24.662], [4.626, 4.354, 14.458], [2.969, 8.626, 22.658], [5.95, 3.555, 18.958], [10.308, 1.97, 16.731], [10.506, 3.04, 18.596], [6.599, 1.552, 18.953], [8.187, 6.875, 24.602], [7.048, -0.226, 20.96], [2.179, 5.469, 19.046], [1.564, 6.879, 23.143], [9.946, 5.093, 18.822], [2.936, -0.124, 24.613], [3.29, 8.698, 20.599], [1.842, 6.786, 21.101], [4.232, 5.126, 24.239], [7.579, 1.45, 15.744], [6.816, 3.378, 23.136], [1.804, 8.599, 19.302], [10.627, 6.879, 24.666], [5.383, 3.377, 24.664], [2.939, 6.879, 24.614], [9.51, 3.136, 20.412], [1.964, 3.471, 21.059], [9.475, 8.626, 24.234], [2.972, 5.13, 22.658], [0.445, 1.628, 22.845], [5.691, 8.628, 22.846], [4.316, 3.009, 20.027], [9.477, 1.627, 24.234], [5.315, -0.085, 18.74], [0.53, -0.232, 19.362], [5.378, -0.123, 24.666], [2.903, 1.704, 20.537], [8.185, -0.121, 24.599], [10.626, -0.123, 24.663], [0.625, 6.876, 19.494], [4.257, 0.077, 20.488], [8.188, 3.38, 24.612], [7.074, 6.912, 20.948], [6.808, -0.122, 23.134], [8.219, 1.635, 22.651], [8.407, 8.63, 20.485], [0.448, 5.129, 22.85], [10.63, 3.376, 24.665], [9.568, -0.186, 20.778], [1.562, -0.122, 23.141], [9.477, 5.125, 24.237], [2.221, 1.71, 15.457], [5.948, 6.951, 17.153], [6.811, 6.878, 23.133], [4.352, 6.982, 20.896], [3.307, 5.108, 20.613], [6.127, 9.932, 16.748], [9.904, 8.563, 18.817], [2.97, 1.624, 22.659], [8.547, 5.021, 20.471], [5.693, 1.628, 22.845], [8.153, 1.457, 20.454], [7.034, 3.47, 20.819], [1.994, 5.469, 17.33], [0.633, 3.086, 15.382], [3.595, 2.79, 14.294], [5.071, 4.117, 17.119], [3.429, 9.447, 15.677], [7.313, 8.37, 16.652], [3.021, 7.792, 15.447], [6.087, 10.202, 13.858], [0.072, 8.444, 16.654], [6.136, 0.641, 15.422], [9.545, 6.836, 20.75], [1.097, -0.509, 17.184], [8.365, 3.287, 17.729], [5.151, 5.516, 15.917], [3.77, 0.715, 17.861], [0.856, 6.818, 17.412], [1.196, 8.033, 15.23], [9.248, 1.081, 18.692], [8.838, 7.034, 16.885], [4.562, 8.554, 18.952], [4.526, 7.201, 14.662], [5.933, 3.364, 11.541], [9.816, 4.523, 15.759], [7.003, 8.001, 14.868], [8.596, 1.603, 17.065], [8.946, 9.445, 16.294], [2.692, 0.267, 16.517], [1.992, 3.912, 14.334], [8.478, 5.107, 16.93], [7.196, 8.607, 18.782], [5.593, 8.358, 13.86], [1.393, 3.861, 17.125], [7.359, 5.314, 18.767], [7.098, 5.126, 15.722], [4.883, 5.231, 19.349], [0.302, 0.08, 12.672]]}, "run_times": ["melt and quench of 2 cells with the learned potential PET-MAD, 64 runs (180 atoms): 3,320 to 6,117 s each on 4 vCPUs (AMD EPYC, Intel Xeon).", "r²SCAN relaxation, 128 runs (180 atoms): 128 to 906 s each on 16 vCPUs (AMD EPYC, Intel Xeon).", "HSE06 single point, 4 runs (180 atoms): 454 to 671 s each on 16 vCPUs (AMD EPYC)."]}